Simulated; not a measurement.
{"formula": "La5YIn6", "space_group": "Immm", "property": "plasma frequency and Fermi velocity", "method": {"name": "r²SCAN", "program": "The DFT code and BoltzTraP2 26.3.1", "known_error": "In our tests on 28 metals, its plasma frequencies missed the measured ones by 13% in the median and were mostly too high, most of all in the magnets Fe and FeSn, at 1.7 and 2.6 times the measured."}, "notes": ["BoltzTraP2 interpolated the bands from 1734 irreducible k-points. The sums over the Fermi surface are at 300 K, without spin–orbit coupling. The plasma frequency is Drude's, unscreened. All electrons are taken to have one mean free path λ, which isn't calculated. Correlations that make electrons heavier are left out."], "values": {"plasma_frequency_eV": 2.82, "rms_fermi_velocity_1e5_m_per_s": 4.54, "resistivity_times_mean_free_path_1e-16_ohm_m2": 33.4, "lowest_plasma_frequency_eV": 2.6, "highest_plasma_frequency_eV": 3.06, "resistivity_times_mean_free_path_along_best_axis_1e-16_ohm_m2": 28.2, "resistivity_times_mean_free_path_along_worst_axis_1e-16_ohm_m2": 39.3}, "structure": {"cell": {"a": 5.568, "b": 7.786, "c": 16.694}, "sites": [["La", "2a", 0, 0, 0], ["La", "4i", 0, 0, 0.3237], ["La", "4j", 0.5, 0, 0.1625], ["Y", "2d", 0.5, 0, 0.5], ["In", "4h", 0, 0.2262, 0.5], ["In", "8l", 0, 0.2625, 0.1608]], "relaxed_in": "r²SCAN", "starting_structure": "a calculated one from the Alexandria database"}, "ground_state": {"method": "r²SCAN", "program": "dft", "energy_above_hull_meV_per_atom": 22, "magnetic_order": "none"}, "notes_on_the_results": {"notes": ["The plasma frequency is 3.06 eV along a, 2.78 along c and 2.60 along b, with a root mean square of 2.82. On their own k-mesh, these sums have 0.45 states per eV and atom at the Fermi level.", "The resistivity times λ is 28.2 × 10⁻¹⁶ Ω m² along a, 34.6 along c and 39.3 along b, with a harmonic mean of 33.4."]}, "run_times": {"this_property": ["r²SCAN single point with band energies, 9 runs (12 atoms, 135 k-points): from 12 s (bands at 42 k-points) to 1.8 min (bands at 1,734 k-points) on 16 vCPUs, summing to 6.1 min.", "BoltzTraP2, band interpolation and Boltzmann transport, 5 runs (12 atoms): from 2 s (8 bands, 42 irreducible k-points) to 19 s (9 bands, 1,734 irreducible k-points) on 4 vCPUs (AMD EPYC), summing to 35 s.", "Together these used 1.7 vCPU-hours."]}}